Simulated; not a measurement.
{"formula": "Ag2SnCl4", "space_group": "I4_1/amd", "property": "effective masses", "method": {"name": "r²SCAN+rVV10 without spin–orbit coupling or phonons, as the bare bands' conductivity masses, averaged over each edge's carriers at 300 K", "program": "The DFT code and BoltzTraP2 26.3.1", "known_error": "In our tests against HSE06 with spin–orbit coupling, r²SCAN's mean masses were 8% off for the electrons of 12 semiconductors and 13% off for the holes of nine, which were mostly too light."}, "notes": ["A carrier's mass is the harmonic mean over directions.", "The distance to the next band is the least at one k-point, among the states within 0.1 eV of the edge.", "Spin–orbit coupling on its heavy atoms can change the masses markedly.", "Coordinates of k are in the reciprocal axes of the conventional cell.", "The remaining notes are on the crystal's structure and ground state.", "r²SCAN+rVV10 puts Cu's and Ag's filled d levels too high, so such a compound's gap is typically 1 to 2 eV too narrow, and can close."], "structure": {"origin_choice": 2, "cell": {"a": 8.869, "c": 8.459}, "sites": [["Ag", "8c", 0, 0, 0], ["Sn", "4b", 0, 0.25, 0.375], ["Cl", "16h", 0, 0.0612, 0.6945]], "relaxed_in": "r²SCAN+rVV10", "starting_structure": "a calculated one from the Alexandria database"}, "values": {"electron_mass_mₑ": 0.84, "electron_masses_by_direction_mₑ": {"in the ab plane": 0.7, "along c": 1.4}, "electron_density_of_states_mass_mₑ": 1.3, "effective_density_of_conduction_states_at_300_K_per_cm3": 3.7e+19, "conduction_bottom_at": "near k = (0, 0, 0.22)", "distance_to_the_next_conduction_band_eV": 1.25, "hole_mass_mₑ": 2.2, "hole_masses_by_direction_mₑ": {"in the ab plane": 1.8, "along c": 3.6}, "hole_density_of_states_mass_mₑ": 8.6, "effective_density_of_valence_states_at_300_K_per_cm3": 6.3e+20, "valence_top_at": "near k = (0.43, 0.43, 0.56)", "distance_to_the_next_valence_band_eV": 0.0}, "ground_state": {"method": "r²SCAN+rVV10", "program": "dft", "energy_above_hull_meV_per_atom": 43, "magnetic_order": "none"}, "run_times": {"this_property": ["r²SCAN+rVV10 single point with band energies, 2 runs (14 atoms, 3×3×3 k-mesh): 10 s (bands at 2 k-points) and 16 s (bands at 27 k-points) on 4 vCPUs (Intel Xeon).", "r²SCAN+rVV10 single point with band energies, 5 runs (14 atoms, 3×3×3 k-mesh): from 9 s (bands at 122 k-points) to 25 s (bands at 163 k-points) on 16 vCPUs (Intel Xeon), summing to 80 s.", "BoltzTraP2, band interpolation and Boltzmann transport (14 atoms, 6 bands, 529 irreducible k-points): 9 s on 4 vCPUs (AMD EPYC).", "Together these used 24 vCPU-minutes."]}}